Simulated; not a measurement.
{"fragment": "Si", "formula": "Si", "covered_by": "Si*, 3 in the cell, or 2.6 a nm²", "face": "NiSi(111)", "about": "Part of a network of reactions for the thermal atomic layer deposition of NiSi on itself. The slab was cut from the crystal at rev-vdW-DF2's lattice (a = 5.156, b = 3.364, c = 5.600 Å), and is 8.2 Å thick, with its lowest 57% of atoms held and Ni and Si outermost. In rev-vdW-DF2 it had the lowest surface energy, by only 1 to 3%, of 39 endings of 9 low-index faces that aren't polar, each in its smallest cell, at chemical potentials midway between those of the film's equilibria with its two neighbouring solids. In rev-vdW-DF2's tests of this slab with Cl, CO and an adatom, a finer k-mesh than the energies' moved an energy of adsorption by up to 0.01 eV (0.8%), a wider cell (where the site was the same) by 0.009 eV (0.7%), and more held layers by 0.03 eV (2.3%), where the percentages are of those energies' mean size.", "method": "Plane-wave PAW DFT in our DFT code. rev-vdW-DF2 made the structures and vibrations, from starts that learned potentials proposed, and r²SCAN+rVV10, optB88-vdW and RPBE are single points on those structures. optB88-vdW is close kin to rev-vdW-DF2, so their agreement shows little. RPBE has no dispersion, so it binds large fragments too weakly, to the slab and to each other. A star marks what is adsorbed. Energies are electronic, with no zero-point energy unless they say so. PET-MAD ran with D3 dispersion. The slab is Ni42Si48, with its lowest 51 atoms held, in a cell of 1.16 nm² by 22.5 Å, with a dipole correction. Its k-mesh is 2×2 shifted for structures and 3×3 shifted for energies, which are extrapolated from a Gaussian smearing of 0.2 eV. Each energy had a search for lower electronic states. rev-vdW-DF2's also tested for a magnet, and the other methods have spin only where it found one. In a bond or a structure the slab's atoms are marked (s) and the layer's (l), and z is from the slab's highest atom under the layer alone. Atoms count as bonded within 1.22 times the sum of their covalent radii plus 0.1 Å, and hollows of different stacking aren't told apart. Wavenumbers are with the slab held still, so by the reduced mass the stretch of a bond to one of its atoms is too low, by up to about half where that atom is much the lighter. The layer is held still too, so the stretch of a heavy atom's bond to one of its light atoms can be several times too low. The layer serves as the surface. Its atoms stay near their places in the lowest arrangement found in which all touch the slab, and none of the slab's moves by over about 1.8 Å. Each energy is taken against that layer alone. Whatever the equation names is added to the whole layer. Whether such a layer would form, or last at a process's temperature, isn't tested here.", "the_layer_alone_in_rev-vdW-DF2": {"copies_by_their_bonds": {"Si to 2 Ni and 3 Si": 3}}, "known_errors": ["Against 9 binding energies of H, O and small molecules on Ru, Rh and Ir, derived from measurements, the mean absolute error was 0.33 eV (29% of the mean size) in rev-vdW-DF2, 0.49 (43%) in r²SCAN+rVV10, 0.33 (29%) in optB88-vdW and 0.29 (25%) in RPBE. In rev-vdW-DF2, all of them were too strong. RPBE's error is mostly that of NH₃ and two alkanes, which it binds too weakly or not at all. In rev-vdW-DF2, 7 differences between them of over 0.2 eV (0.61 on average) were 25% off, and 100% had the right sign. So rev-vdW-DF2 missed our pass mark (0.2 eV and 25%, with differences under 50% off and 85% right in sign). Trends between faces are barely tested. No measured case had a halogen, a precursor or a large ligand, or was on Mo or a compound.", "No measured case had B, Si, P, a bare cluster or a C–C scission, and the error in an energy of formation grows with each atom.", "That check is of clean faces. Among spectators only two values were checked, water's binding among O on Ru and CO's barrier to burning among O on Rh (with 0.44 of a layer, against the measured 0.5), and the mean absolute error was 0.18 eV (20% of the mean size) in rev-vdW-DF2, 0.33 (37%) in r²SCAN+rVV10, 0.18 (21%) in optB88-vdW and 0.27 (30%) in RPBE. These are too few for a pass.", "A lower arrangement may exist. A fragment that is no step's reactant has seldom had such a start.", "Of 161 random states and tops on covered faces, a search twice as long from another seed found one lower by over 0.1 eV for 29 (18%), by 1.12 eV at most, and only a higher one for 25. It found one for 1 of the 2 that had none.", "In 14 random cases with no spin in the narrower cells, VASP's r²SCAN+rVV10 gave the saddles' heights over their two ends within 0.008 eV of this program's on average (1.0% of their mean size), and 0.04 eV at worst."], "search": "The learned potential PET-MAD relaxed 32 starts. Another learned potential relaxed the lowest again, with more starts. DFT relaxed 5 of the proposed structures.", "reaction": "SiH4(g) → Si* + 2 H2(g)", "its_energy_eV": {"covered": {"rev-vdW-DF2": 0.12, "r²SCAN+rVV10": 0.36, "optB88-vdW": 0.21, "RPBE": 0.34, "range": "0.24 eV, 93% of their mean size (0.24 eV without RPBE)", "signs": "agree"}, "clean": {"rev-vdW-DF2": -0.69, "r²SCAN+rVV10": -0.79, "optB88-vdW": -0.52, "RPBE": -0.48}}, "rise_from_the_clean_face_eV": {"rev-vdW-DF2": 0.81, "r²SCAN+rVV10": 1.15, "optB88-vdW": 0.73, "RPBE": 0.82, "range": "0.42 eV, 48% of their mean size (0.42 eV without RPBE)", "signs": "agree"}, "in_rev-vdW-DF2": {"bonded": "Si to 1 Ni and 4 Si", "bonded_on_the_clean_face": "Si to 2 Ni and 3 Si", "bonds_to_the_slab_Å": {"Si1–Si(s)": [2.51, 2.51, 2.55], "Si1–Ni(s)": [2.51], "Si1–Si(l)": [2.67]}, "bader_charge_e": 0.13, "work_function_eV": {"the_layer_alone": 4.85, "with_it": 4.88}, "wavenumbers_cm-1": "175 201 232", "structure_Å": "Si1 0.00 0.00 1.10; Si(s) -1.01 -1.04 -0.94; Ni(s) -1.67 1.09 -0.43; Si(s) 0.45 1.95 -0.48; Si(s) 2.09 -0.16 -0.27; Si(l) -0.23 -2.63 0.66"}, "run_times": ["a search for a fragment's layers with the learned potential PET-MAD (111 atoms): 1,681 s on 16 vCPUs (AMD EPYC).", "anneals by molecular dynamics, and relaxations with a learned potential, and not DFT (93 atoms): 109 s on one shared H100.", "relaxations with a learned potential, and not DFT, 2 runs (93 to 94 atoms): 1 to 3 s each on one shared H100.", "rev-vdW-DF2 relaxation of a slab in our DFT code, 8 runs (93 to 94 atoms): 48 to 119 s each on 16 vCPUs (AMD EPYC, Intel Xeon).", "rev-vdW-DF2 single point on a slab in our DFT code, with a search for lower electronic states, 4 runs (93 to 94 atoms): 76 to 555 s each on 16 vCPUs (AMD EPYC, Intel Xeon).", "a search for a fragment's poses with the learned potential PET-MAD (94 atoms): 71 s on 16 vCPUs (Intel Xeon).", "r²SCAN+rVV10 single point on a slab in our DFT code, with a search for lower electronic states, 2 runs (93 to 94 atoms): 116 to 134 s each on 16 vCPUs (AMD EPYC).", "optB88-vdW single point on a slab in our DFT code, with a search for lower electronic states, 2 runs (93 to 94 atoms): 38 to 63 s each on 16 vCPUs (AMD EPYC, Intel Xeon).", "RPBE single point on a slab in our DFT code, with a search for lower electronic states, 2 runs (93 to 94 atoms): 30 to 36 s each on 16 vCPUs (AMD EPYC).", "rev-vdW-DF2 force constants of an adsorbate by finite differences in our DFT code (94 atoms): 96 s on 16 vCPUs (AMD EPYC)."]}